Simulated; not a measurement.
{"formula": "LaPdSiN", "space_group": "P4/nmm", "property": "surface energy and work function", "of": {"face": "(1 0 0)", "termination": "LaPdSiN, with LaPdSiN at 1.98 Å beneath it as cut"}, "method": {"name": "r²SCAN on a slab", "program": "dft", "known_error": "In our r²SCAN tests, work functions were 0.2 eV too low on average and up to 0.7 (37 faces of 16 crystals), and five elements' mean surface energies within 21% of measurement; compounds' are untested."}, "notes": ["The surface stress is rough: in our test on one face of a metal, it went from 0.8 to 1.9 N/m with the mesh and the thickness.", "The cut breaks 11.8 La–La (3.83 to 3.96 Å), 11.8 La–N (2.81 Å), 11.8 La–Si (3.21 Å), 5.9 La–Pd (3.56 Å), 5.9 Pd–Pd (2.80 Å) and 5.9 Pd–Si (2.42 Å) bonds per nm², for the two new faces together.", "The slab is bare and stoichiometric. A learned potential (PET-OMat) chose its cut and starting positions, from which r²SCAN relaxed it. A reconstruction may have been missed, and no other thickness was tried."], "structure": {"origin_choice": 2, "cell": {"a": 3.962, "c": 8.529}, "sites": [["La", "2c", 0.25, 0.25, 0.3468], ["Pd", "2a", 0.75, 0.25, 0], ["Si", "2c", 0.25, 0.25, 0.8361], ["N", "2c", 0.25, 0.25, 0.6316]], "relaxed_in": "r²SCAN", "starting_structure": "a calculated one from the Alexandria database", "slab": {"atoms": 24, "thickness_A": 11.9, "surface_cell": {"a": 3.96, "b": 8.53, "gamma": 90.0}}}, "values": {"surface_energy_J_per_m2": 1.33, "work_function_eV": 2.97, "tensile_surface_stress_averaged_over_directions_N_per_m": 0.4, "outer_atoms_move_out_from_slab_middle_A": {"La": -0.23, "Pd": -0.04, "Si": 0.12, "N": -0.38}}, "ground_state": {"method": "r²SCAN", "program": "dft", "energy_above_hull_meV_per_atom": 0, "magnetic_order": "none"}, "run_times": {"this_property": ["The learned potential PET-OMat, first guess at the structure, which DFT may not use (8 atoms): 10 s on 4 vCPUs (AMD EPYC).", "The learned potential PET-OMat, screening and relaxations of candidate slabs, 3 runs (at most 112 atoms): from 25 s (1 face) to 4.8 min (13 faces) on 16 vCPUs (AMD EPYC), summing to 5.9 min.", "r²SCAN relaxation in a fixed cell, 3 runs (cell with vacuum): from 15 s (16 atoms, 100 k-points, 4 steps) to 53 s (32 atoms, 28 k-points, 6 steps) on 16 vCPUs (AMD EPYC), summing to 1.7 min.", "r²SCAN single point, 2 runs (cell with vacuum): 25 s (24 atoms, 98 k-points) and 58 s (32 atoms, 60 k-points) on 16 vCPUs (AMD EPYC).", "r²SCAN single point, 4 runs: from 22 s (8 atoms, 1,568 k-points) to 86 s (8 atoms, 1,500 k-points) on 4 vCPUs (AMD EPYC), summing to 2.9 min.", "Together these used 2.6 vCPU-hours.", "These runs were for 3 cuts of its faces together."]}}